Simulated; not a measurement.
{"formula": "Cu8AuSe6", "space_group": "R-3", "property": "Bader charges", "method": {"name": "r²SCAN, with Bader's analysis of the density", "program": "our DFT code", "known_error": "In our tests on over 100 crystals, our DFT code's and VASP's mean charges of an element differed by 0.01 e in the median, and by about 0.3 e at most, in perchlorates, where our DFT code's match a calculation with all the electrons."}, "notes": ["A Bader charge is not an oxidation state: in a salt it's usually smaller, and in an alloy it also counts how the atoms share the space.", "Our own script averages the atoms' charges, and gives any maximum of the density on a bond between two like atoms of a non-metal or metalloid to those atoms.", "Electrons between the atoms, as in an electride, count as an atom's unless the density has a maximum there.", "The values leave out spin–orbit coupling."], "values": {"mean_charges_e": {"Cu": 0.33, "Au": 0.21, "Se": -0.48}, "mean_basin_volumes_Å3": {"Cu": 12.7, "Au": 20.2, "Se": 25.2}}, "structure": {"cell": {"a": 6.736, "c": 20.813}, "sites": [["Cu", "6c", 0, 0, 0.4352], ["Cu", "18f", 0.024, 0.2673, 0.142], ["Au", "3a", 0, 0, 0], ["Se", "18f", 0.0057, 0.6557, 0.409]], "relaxed_in": "r²SCAN", "starting_structure": "a calculated one from the Alexandria database"}, "ground_state": {"method": "r²SCAN", "program": "our DFT code", "energy_above_hull_meV_per_atom": 86, "magnetic_order": "none"}, "run_times": {"this_property": ["Our DFT code, r²SCAN single point with Bader charges (15 atoms, 432 k-points): 26 s on 16 vCPUs (Intel Xeon)."]}}